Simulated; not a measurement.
{"material": "amorphous As₁₆P₅Se₇₉", "nominal_atomic_percent": {"As": 16.0, "P": 5.0, "Se": 79.0}, "how_its_cells_were_made": "A learned potential (a NEP) cooled 6 melts of about 100 atoms (starting temperature 1200 K) at 0.7 K/ps, under 0.3 GPa, and another, PET-MAD, annealed them. VASP, in r²SCAN+rVV10 without spin, then relaxed each glass's atoms and volume at 0 K. The melts were cooled under a load, which was chosen to bring six trial glasses near their measured densities. So fast a quench leaves more disorder than a real glass has, and the composition may really crystallise or unmix.", "cell": "Number 2 of 6. One cell's values scatter about the glass's.", "atoms_in_the_cell": {"As": 15, "P": 5, "Se": 77}, "structure": {"method": "A learned potential's quench, last relaxed in r²SCAN+rVV10 by our DFT code.", "cubic_cell_side_angstrom": 14.149, "positions_angstrom": {"As": [[7.36, 11.17, 10.07], [9.74, 8.68, 3.87], [9.15, 4.41, 7.26], [4.6, 3.07, 5.3], [8.58, 9.65, 12.66], [6.46, 2.87, 1.41], [8.59, 6.15, 12.36], [13.8, 1.62, 13.52], [2.56, 0.28, 4.69], [12.01, 5.9, 3.15], [0.62, 5.78, 5.12], [12.74, 12.17, 7.39], [10.41, 1.94, 13.75], [0.78, 7.98, 8.09], [5.23, 5.77, 3.55]], "P": [[10.87, 1.04, 6.38], [4.81, 6.24, 12.09], [5.48, 13.95, 5.7], [6.43, 8.65, 4.67], [8.21, 12.87, 13.94]], "Se": [[4.88, 8.0, 5.94], [8.77, 0.21, 1.24], [5.56, 1.68, 7.02], [7.1, 13.32, 8.88], [1.65, 4.55, 10.81], [13.31, 8.89, 6.56], [14.05, 9.93, 3.1], [0.32, 3.41, 0.85], [6.66, 4.18, 4.7], [4.74, 8.55, 12.18], [11.86, 10.03, 8.05], [2.15, 2.33, 11.37], [2.81, 12.2, 3.77], [9.82, 11.33, 10.09], [4.8, 8.79, 0.35], [6.65, 9.48, 8.72], [2.55, 5.87, 12.54], [12.93, 4.96, 8.53], [5.19, 0.99, 2.5], [4.63, 6.14, 9.8], [1.17, 10.87, 4.85], [6.89, 0.12, 3.9], [8.63, 7.79, 0.01], [8.36, 4.11, 13.43], [1.9, 5.65, 3.08], [8.91, 1.93, 7.02], [5.83, 3.0, 11.79], [2.84, 7.88, 3.14], [10.75, 6.78, 4.97], [13.58, 13.16, 9.49], [3.74, 4.74, 6.83], [12.16, 11.3, 2.76], [0.53, 1.04, 3.66], [10.52, 13.18, 7.32], [11.01, 6.33, 11.83], [3.68, 11.02, 7.17], [12.4, 8.65, 0.27], [7.54, 4.14, 9.02], [11.05, 0.97, 4.13], [9.59, 2.88, 3.67], [0.86, 12.43, 0.89], [12.83, 1.88, 7.18], [1.19, 9.83, 9.56], [5.42, 1.69, 13.76], [5.88, 10.65, 3.76], [10.65, 4.57, 9.15], [7.66, 10.84, 2.24], [3.55, 9.79, 9.15], [10.03, 0.66, 11.71], [13.97, 9.59, 12.82], [10.26, 9.15, 10.97], [13.09, 4.21, 4.44], [8.35, 8.96, 5.84], [1.51, 14.04, 6.83], [1.55, 4.02, 6.54], [1.9, 2.24, 2.05], [4.26, 1.84, 10.46], [7.12, 12.64, 6.63], [2.52, 8.97, 1.11], [3.02, 11.91, 12.32], [2.47, 13.65, 13.86], [12.23, 3.06, 12.42], [6.99, 7.3, 2.93], [9.86, 11.34, 13.9], [10.51, 4.27, 2.07], [13.47, 11.8, 13.31], [12.56, 1.13, 9.4], [6.33, 11.58, 0.11], [7.85, 14.03, 12.01], [10.8, 10.76, 4.58], [13.47, 6.96, 9.71], [6.86, 6.51, 9.21], [12.12, 0.51, 0.68], [12.34, 6.42, 13.78], [3.34, 13.19, 8.03], [4.89, 4.69, 1.4], [5.25, 12.23, 11.81]]}}, "density": {"method": "The volume that VASP's r²SCAN+rVV10 gave after the learned potential's quench.", "known_error": "It was about 4% under the measured density in 32 chalcogenide glasses and films.", "g_per_cm3": 4.31}, "thermal_conductivity": {"method": "Calculated by the harmonic theory of Allen and Feldman, in r²SCAN+rVV10 without spin, by our plane-wave PAW DFT code. That relaxed the cell's atoms again at its volume, to 0.003 eV/Å, and found its force constants by perturbation theory, at 300 eV and Γ. They were interpolated to 4×4×4 wavevectors. The long-ranged forces of the Born charges are left out in this cell, where the filled and empty levels at that k-point, which may be a defect's, lie within 0.5 eV, and the levels there are smeared by 0.05 eV. A mode's diffusivity sums its couplings to the others by the heat flux, and we gave that sum's delta function a Gaussian's standard deviation of 0.37 meV, which is four spacings of the lower half of the modes. The modes have Bose–Einstein statistics, and the structure is frozen at every temperature. Anharmonicity, the long free paths of sound waves, any electrons' heat and a film's interfaces are left out.", "known_error": "It usually reads low, and it failed its check on changes. For about 35 chalcogenide glasses and films at room temperature, it gave a median of about 0.75 of the measured value, and 0.6 to 1.15 for eight in ten. Most bulk selenides read about 0.7, as did Ge₂Sb₂Te₅, the best-measured film, while one laboratory's films and two Te-rich glasses mostly read high. It followed the changes among bulk Ge–Ga–Se glasses, but among like tellurides it did worse than assuming none. Other temperatures are unchecked, and many such glasses soften or crystallise below 600 K.", "at_300_k_w_per_m_k": 0.142, "along_x_y_and_z_at_300_k_w_per_m_k": [0.157, 0.145, 0.123], "by_temperature_w_per_m_k": {"100 K": 0.131, "150 K": 0.137, "200 K": 0.14, "250 K": 0.141, "300 K": 0.142, "400 K": 0.142, "500 K": 0.143, "600 K": 0.143}}, "run_times": ["r²SCAN+rVV10 relaxation, perturbation theory and Allen–Feldman sums in our DFT code (97 atoms): 813 s on 16 vCPUs (AMD EPYC)."]}